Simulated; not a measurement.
{"formula": "Ba2GdPuO6", "space_group": "Fm-3m", "property": "Bader charges", "method": {"name": "r²SCAN+U (U = 1 eV on Pu), with Bader's analysis of the density", "program": "our DFT code", "known_error": "In our tests on over 100 crystals, our DFT code's and VASP's mean charges of an element differed by 0.01 e in the median, and by about 0.3 e at most, in perchlorates, where our DFT code's match a calculation with all the electrons."}, "notes": ["A Bader charge is not an oxidation state: in a salt it's usually smaller, and in an alloy it also counts how the atoms share the space.", "Our own script averages the atoms' charges, and gives any maximum of the density on a bond between two like atoms of a non-metal or metalloid to those atoms.", "The values leave out spin–orbit coupling.", "The remaining notes are on the crystal's structure and ground state.", "r²SCAN+U can choose the wrong magnetic order, or give one to a crystal that really has none."], "caution": "The crystal's structure or ground state is in some doubt; see the notes after the results.", "structure": {"cell": {"a": 8.763}, "sites": [["Ba", "8c", 0.25, 0.25, 0.25], ["Gd", "4a", 0, 0, 0], ["Pu", "4b", 0.5, 0.5, 0.5], ["O", "24e", 0.2572, 0, 0]], "relaxed_in": "r²SCAN+U (U = 1 eV on Pu)", "starting_structure": "a guess, made by putting other elements into another crystal's structure, and relaxing or resizing it with learned potentials"}, "values": {"mean_charges_e": {"Ba": 1.6, "Gd": 2.11, "Pu": 2.57, "O": -1.31}, "mean_basin_volumes_Å3": {"Ba": 24.9, "Gd": 13.8, "Pu": 14.1, "O": 15.1}}, "ground_state": {"method": "r²SCAN+U", "program": "our DFT code", "energy_above_hull_meV_per_atom": 0, "magnetic_order": "antiferromagnetic"}, "notes_on_the_results": {"notes": ["The remaining notes are on the crystal's structure and ground state.", "The ground state's moments on plutonium are the spins alone, without the orbital moments that spin–orbit coupling brings. The real moments on plutonium, and their order, may be quite different, or they may vanish."]}, "run_times": {"this_property": ["Our DFT code, r²SCAN+U single point with Bader charges (20 atoms, 108 k-points, spin-polarised): 17 s on 16 vCPUs (AMD EPYC)."]}}